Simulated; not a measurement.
{"series": "A free film of a compound in the phase monoclinic (P2₁/c) with (-111) faces, 6 layers of cations thick, at its crystal's own lattice, bare, doped with 1 × (2 La for the host's cation and 1 O vacancy) in the cell", "what_changes": "the compound", "about": "These values are gathered from the members' own records, and the series may have further members that aren't given here. A pair of members is compared in the methods that have both. The methods disagree on it if two put it in opposite orders, each by more than any stated margin, and it's otherwise too close to tell if one is within that margin. Signs are counted likewise. A percentage is null where the mean size is within the margin. Agreement between methods doesn't show that they're right.", "quantities": [{"quantity": "the segregation energy from the middle to the top layer, in eV for each atom of the first-named dopant", "methods_and_checks": ["Single points, in VASP unless another code is named, on r²SCAN+rVV10 structures that the learned potential PET-MAD searched, at 0 K with static nuclei. One-shot HSE06 is HSE06's energy and levels on r²SCAN+rVV10's orbitals, without self-consistency. Each member is in the lowest form that was found to keep its phase and its dopants' depth, and their sites in those needn't be alike. r²SCAN+rVV10's segregation energies, against 4 estimated from annealed surfaces (Y in ZrO2 and Al2O3, Ca in MgO and Mg in Al2O3): 143% off on average (our mark is 50%), and 3 are too large in size; 4 of 4 have the right sign. This missed our marks. Their trends across dopants, and the solution energies, are unchecked. A search with twice the effort, from another seed, found a lower form, by over 0.05 eV a cell, in 3 of 35 of the dopants' depths that keep their phase. The largest gain was 1.05 eV a cell, or 70% of their mean solution energy."], "members": [{"member": "HfO2", "note": "Its record lists doubts. With the dopants in the second layer, the O vacancy has ended at or partly at the top face, so the values there include its own segregation.", "r²SCAN+rVV10": -1.635, "r²SCAN": -1.64, "PBEsol": -1.53, "LDA": -1.558, "one-shot HSE06": -1.645}, {"member": "ZrO2", "note": "Its record lists doubts. With the dopants in the second layer, the O vacancy has ended at or partly at the top face, so the values there include its own segregation.", "r²SCAN+rVV10": -1.388, "r²SCAN": -1.409, "PBEsol": -1.345, "LDA": -1.367, "one-shot HSE06": -1.468}, {"member": "Hf0.5Zr0.5O2", "note": "Its record lists doubts. With the dopants in the second layer, the O vacancy has ended at or partly at the top face, so the values there include its own segregation.", "r²SCAN+rVV10": -1.502, "r²SCAN": -1.504, "PBEsol": -1.427, "LDA": -1.463, "one-shot HSE06": -1.537}], "agreement": {"margin": 0.03, "all methods": {"on_each_member's_sign": {"agree": 3, "disagree": 0}, "on_each_pair's_order": {"agree": 3, "disagree": 0}}, "r²SCAN against r²SCAN+rVV10": {"on_each_member's_sign": {"agree": 3, "disagree": 0}, "on_each_pair's_order": {"agree": 3, "disagree": 0}, "mean_difference": -0.00933, "mean_absolute_difference_as_percent_of_the_mean_size": 0.6, "mean_absolute_difference_in_changes_between_members_as_percent_of_their_mean_size": 7.7}, "PBEsol against r²SCAN+rVV10": {"on_each_member's_sign": {"agree": 3, "disagree": 0}, "on_each_pair's_order": {"agree": 3, "disagree": 0}, "mean_difference": 0.0743, "mean_absolute_difference_as_percent_of_the_mean_size": 4.9, "mean_absolute_difference_in_changes_between_members_as_percent_of_their_mean_size": 25.1}, "LDA against r²SCAN+rVV10": {"on_each_member's_sign": {"agree": 3, "disagree": 0}, "on_each_pair's_order": {"agree": 3, "disagree": 0}, "mean_difference": 0.0457, "mean_absolute_difference_as_percent_of_the_mean_size": 3.0, "mean_absolute_difference_in_changes_between_members_as_percent_of_their_mean_size": 22.7}, "one-shot HSE06 against r²SCAN+rVV10": {"on_each_member's_sign": {"agree": 3, "disagree": 0}, "on_each_pair's_order": {"agree": 3, "disagree": 0}, "mean_difference": -0.0417, "mean_absolute_difference_as_percent_of_the_mean_size": 2.8, "mean_absolute_difference_in_changes_between_members_as_percent_of_their_mean_size": 28.3}}}, {"quantity": "the segregation energy from the middle to the second layer, in eV for each atom of the first-named dopant", "methods_and_checks": ["Single points, in VASP unless another code is named, on r²SCAN+rVV10 structures that the learned potential PET-MAD searched, at 0 K with static nuclei. One-shot HSE06 is HSE06's energy and levels on r²SCAN+rVV10's orbitals, without self-consistency. Each member is in the lowest form that was found to keep its phase and its dopants' depth, and their sites in those needn't be alike. r²SCAN+rVV10's segregation energies, against 4 estimated from annealed surfaces (Y in ZrO2 and Al2O3, Ca in MgO and Mg in Al2O3): 143% off on average (our mark is 50%), and 3 are too large in size; 4 of 4 have the right sign. This missed our marks. Their trends across dopants, and the solution energies, are unchecked. A search with twice the effort, from another seed, found a lower form, by over 0.05 eV a cell, in 3 of 35 of the dopants' depths that keep their phase. The largest gain was 1.05 eV a cell, or 70% of their mean solution energy."], "members": [{"member": "HfO2", "note": "Its record lists doubts. With the dopants in the second layer, the O vacancy has ended at or partly at the top face, so the values there include its own segregation.", "r²SCAN+rVV10": -0.342, "r²SCAN": -0.304, "PBEsol": -0.336, "LDA": -0.432, "one-shot HSE06": -0.332}, {"member": "ZrO2", "note": "Its record lists doubts. With the dopants in the second layer, the O vacancy has ended at or partly at the top face, so the values there include its own segregation.", "r²SCAN+rVV10": -0.372, "r²SCAN": -0.344, "PBEsol": -0.39, "LDA": -0.481, "one-shot HSE06": -0.396}, {"member": "Hf0.5Zr0.5O2", "note": "Its record lists doubts. With the dopants in the second layer, the O vacancy has ended at or partly at the top face, so the values there include its own segregation.", "r²SCAN+rVV10": -0.357, "r²SCAN": -0.322, "PBEsol": -0.365, "LDA": -0.465, "one-shot HSE06": -0.365}], "agreement": {"margin": 0.03, "all methods": {"on_each_member's_sign": {"agree": 3, "disagree": 0}, "on_each_pair's_order": {"agree": 0, "disagree": 0, "too_close_to_tell": 3}}, "r²SCAN against r²SCAN+rVV10": {"on_each_member's_sign": {"agree": 3, "disagree": 0}, "on_each_pair's_order": {"agree": 0, "disagree": 0, "too_close_to_tell": 3}, "mean_difference": 0.0337, "mean_absolute_difference_as_percent_of_the_mean_size": 9.4, "mean_absolute_difference_in_changes_between_members_as_percent_of_their_mean_size": null}, "PBEsol against r²SCAN+rVV10": {"on_each_member's_sign": {"agree": 3, "disagree": 0}, "on_each_pair's_order": {"agree": 0, "disagree": 0, "too_close_to_tell": 3}, "mean_difference": -0.00667, "mean_absolute_difference_as_percent_of_the_mean_size": 3.0, "mean_absolute_difference_in_changes_between_members_as_percent_of_their_mean_size": null}, "LDA against r²SCAN+rVV10": {"on_each_member's_sign": {"agree": 3, "disagree": 0}, "on_each_pair's_order": {"agree": 0, "disagree": 0, "too_close_to_tell": 3}, "mean_difference": -0.102, "mean_absolute_difference_as_percent_of_the_mean_size": 28.7, "mean_absolute_difference_in_changes_between_members_as_percent_of_their_mean_size": null}, "one-shot HSE06 against r²SCAN+rVV10": {"on_each_member's_sign": {"agree": 3, "disagree": 0}, "on_each_pair's_order": {"agree": 0, "disagree": 0, "too_close_to_tell": 3}, "mean_difference": -0.00733, "mean_absolute_difference_as_percent_of_the_mean_size": 3.9, "mean_absolute_difference_in_changes_between_members_as_percent_of_their_mean_size": null}}}, {"quantity": "the segregation energy from the second to the top layer, in eV for each atom of the first-named dopant", "methods_and_checks": ["Single points, in VASP unless another code is named, on r²SCAN+rVV10 structures that the learned potential PET-MAD searched, at 0 K with static nuclei. One-shot HSE06 is HSE06's energy and levels on r²SCAN+rVV10's orbitals, without self-consistency. Each member is in the lowest form that was found to keep its phase and its dopants' depth, and their sites in those needn't be alike. r²SCAN+rVV10's segregation energies, against 4 estimated from annealed surfaces (Y in ZrO2 and Al2O3, Ca in MgO and Mg in Al2O3): 143% off on average (our mark is 50%), and 3 are too large in size; 4 of 4 have the right sign. This missed our marks. Their trends across dopants, and the solution energies, are unchecked. A search with twice the effort, from another seed, found a lower form, by over 0.05 eV a cell, in 3 of 35 of the dopants' depths that keep their phase. The largest gain was 1.05 eV a cell, or 70% of their mean solution energy."], "members": [{"member": "HfO2", "note": "Its record lists doubts. With the dopants in the second layer, the O vacancy has ended at or partly at the top face, so the values there include its own segregation.", "r²SCAN+rVV10": -1.293, "r²SCAN": -1.335, "PBEsol": -1.194, "LDA": -1.126, "one-shot HSE06": -1.314}, {"member": "ZrO2", "note": "Its record lists doubts. With the dopants in the second layer, the O vacancy has ended at or partly at the top face, so the values there include its own segregation.", "r²SCAN+rVV10": -1.016, "r²SCAN": -1.065, "PBEsol": -0.956, "LDA": -0.886, "one-shot HSE06": -1.073}, {"member": "Hf0.5Zr0.5O2", "note": "Its record lists doubts. With the dopants in the second layer, the O vacancy has ended at or partly at the top face, so the values there include its own segregation.", "r²SCAN+rVV10": -1.145, "r²SCAN": -1.182, "PBEsol": -1.062, "LDA": -0.997, "one-shot HSE06": -1.173}], "agreement": {"margin": 0.03, "all methods": {"on_each_member's_sign": {"agree": 3, "disagree": 0}, "on_each_pair's_order": {"agree": 3, "disagree": 0}}, "r²SCAN against r²SCAN+rVV10": {"on_each_member's_sign": {"agree": 3, "disagree": 0}, "on_each_pair's_order": {"agree": 3, "disagree": 0}, "mean_difference": -0.0427, "mean_absolute_difference_as_percent_of_the_mean_size": 3.7, "mean_absolute_difference_in_changes_between_members_as_percent_of_their_mean_size": 4.3}, "PBEsol against r²SCAN+rVV10": {"on_each_member's_sign": {"agree": 3, "disagree": 0}, "on_each_pair's_order": {"agree": 3, "disagree": 0}, "mean_difference": 0.0807, "mean_absolute_difference_as_percent_of_the_mean_size": 7.0, "mean_absolute_difference_in_changes_between_members_as_percent_of_their_mean_size": 14.1}, "LDA against r²SCAN+rVV10": {"on_each_member's_sign": {"agree": 3, "disagree": 0}, "on_each_pair's_order": {"agree": 3, "disagree": 0}, "mean_difference": 0.148, "mean_absolute_difference_as_percent_of_the_mean_size": 12.9, "mean_absolute_difference_in_changes_between_members_as_percent_of_their_mean_size": 13.4}, "one-shot HSE06 against r²SCAN+rVV10": {"on_each_member's_sign": {"agree": 3, "disagree": 0}, "on_each_pair's_order": {"agree": 3, "disagree": 0}, "mean_difference": -0.0353, "mean_absolute_difference_as_percent_of_the_mean_size": 3.1, "mean_absolute_difference_in_changes_between_members_as_percent_of_their_mean_size": 13.0}}}, {"quantity": "the solution energy in the middle, against the dopants' and the host's own compounds, in eV for each atom of the first-named dopant", "methods_and_checks": ["Single points, in VASP unless another code is named, on r²SCAN+rVV10 structures that the learned potential PET-MAD searched, at 0 K with static nuclei. One-shot HSE06 is HSE06's energy and levels on r²SCAN+rVV10's orbitals, without self-consistency. Each member is in the lowest form that was found to keep its phase and its dopants' depth, and their sites in those needn't be alike. r²SCAN+rVV10's segregation energies, against 4 estimated from annealed surfaces (Y in ZrO2 and Al2O3, Ca in MgO and Mg in Al2O3): 143% off on average (our mark is 50%), and 3 are too large in size; 4 of 4 have the right sign. This missed our marks. Their trends across dopants, and the solution energies, are unchecked. A search with twice the effort, from another seed, found a lower form, by over 0.05 eV a cell, in 3 of 35 of the dopants' depths that keep their phase. The largest gain was 1.05 eV a cell, or 70% of their mean solution energy."], "members": [{"member": "HfO2", "note": "Its record lists doubts. With the dopants in the second layer, the O vacancy has ended at or partly at the top face, so the values there include its own segregation.", "r²SCAN+rVV10": 1.098, "r²SCAN": 1.123, "PBEsol": 0.997, "LDA": 0.92, "one-shot HSE06": 1.082}, {"member": "ZrO2", "note": "Its record lists doubts. With the dopants in the second layer, the O vacancy has ended at or partly at the top face, so the values there include its own segregation.", "r²SCAN+rVV10": 0.906, "r²SCAN": 0.933, "PBEsol": 0.822, "LDA": 0.757, "one-shot HSE06": 0.909}, {"member": "Hf0.5Zr0.5O2", "note": "Its record lists doubts. With the dopants in the second layer, the O vacancy has ended at or partly at the top face, so the values there include its own segregation.", "r²SCAN+rVV10": 0.991, "r²SCAN": 1.017, "PBEsol": 0.893, "LDA": 0.825, "one-shot HSE06": 0.987}], "agreement": {"margin": 0.03, "all methods": {"on_each_member's_sign": {"agree": 3, "disagree": 0}, "on_each_pair's_order": {"agree": 3, "disagree": 0}}, "r²SCAN against r²SCAN+rVV10": {"on_each_member's_sign": {"agree": 3, "disagree": 0}, "on_each_pair's_order": {"agree": 3, "disagree": 0}, "mean_difference": 0.026, "mean_absolute_difference_as_percent_of_the_mean_size": 2.6, "mean_absolute_difference_in_changes_between_members_as_percent_of_their_mean_size": 1.0}, "PBEsol against r²SCAN+rVV10": {"on_each_member's_sign": {"agree": 3, "disagree": 0}, "on_each_pair's_order": {"agree": 3, "disagree": 0}, "mean_difference": -0.0943, "mean_absolute_difference_as_percent_of_the_mean_size": 9.4, "mean_absolute_difference_in_changes_between_members_as_percent_of_their_mean_size": 8.9}, "LDA against r²SCAN+rVV10": {"on_each_member's_sign": {"agree": 3, "disagree": 0}, "on_each_pair's_order": {"agree": 3, "disagree": 0}, "mean_difference": -0.164, "mean_absolute_difference_as_percent_of_the_mean_size": 16.5, "mean_absolute_difference_in_changes_between_members_as_percent_of_their_mean_size": 15.1}, "one-shot HSE06 against r²SCAN+rVV10": {"on_each_member's_sign": {"agree": 3, "disagree": 0}, "on_each_pair's_order": {"agree": 3, "disagree": 0}, "mean_difference": -0.00567, "mean_absolute_difference_as_percent_of_the_mean_size": 0.8, "mean_absolute_difference_in_changes_between_members_as_percent_of_their_mean_size": 9.9}}}, {"quantity": "the solution energy in the top layer, against the dopants' and the host's own compounds, in eV for each atom of the first-named dopant", "methods_and_checks": ["Single points, in VASP unless another code is named, on r²SCAN+rVV10 structures that the learned potential PET-MAD searched, at 0 K with static nuclei. One-shot HSE06 is HSE06's energy and levels on r²SCAN+rVV10's orbitals, without self-consistency. Each member is in the lowest form that was found to keep its phase and its dopants' depth, and their sites in those needn't be alike. r²SCAN+rVV10's segregation energies, against 4 estimated from annealed surfaces (Y in ZrO2 and Al2O3, Ca in MgO and Mg in Al2O3): 143% off on average (our mark is 50%), and 3 are too large in size; 4 of 4 have the right sign. This missed our marks. Their trends across dopants, and the solution energies, are unchecked. A search with twice the effort, from another seed, found a lower form, by over 0.05 eV a cell, in 3 of 35 of the dopants' depths that keep their phase. The largest gain was 1.05 eV a cell, or 70% of their mean solution energy."], "members": [{"member": "HfO2", "note": "Its record lists doubts. With the dopants in the second layer, the O vacancy has ended at or partly at the top face, so the values there include its own segregation.", "r²SCAN+rVV10": -0.537, "r²SCAN": -0.517, "PBEsol": -0.533, "LDA": -0.638, "one-shot HSE06": -0.563}, {"member": "ZrO2", "note": "Its record lists doubts. With the dopants in the second layer, the O vacancy has ended at or partly at the top face, so the values there include its own segregation.", "r²SCAN+rVV10": -0.482, "r²SCAN": -0.475, "PBEsol": -0.524, "LDA": -0.61, "one-shot HSE06": -0.559}, {"member": "Hf0.5Zr0.5O2", "note": "Its record lists doubts. With the dopants in the second layer, the O vacancy has ended at or partly at the top face, so the values there include its own segregation.", "r²SCAN+rVV10": -0.511, "r²SCAN": -0.487, "PBEsol": -0.534, "LDA": -0.637, "one-shot HSE06": -0.55}], "agreement": {"margin": 0.03, "all methods": {"on_each_member's_sign": {"agree": 3, "disagree": 0}, "on_each_pair's_order": {"agree": 0, "disagree": 0, "too_close_to_tell": 3}}, "r²SCAN against r²SCAN+rVV10": {"on_each_member's_sign": {"agree": 3, "disagree": 0}, "on_each_pair's_order": {"agree": 1, "disagree": 0, "too_close_to_tell": 2}, "mean_difference": 0.017, "mean_absolute_difference_as_percent_of_the_mean_size": 3.3, "mean_absolute_difference_in_changes_between_members_as_percent_of_their_mean_size": 30.9}, "PBEsol against r²SCAN+rVV10": {"on_each_member's_sign": {"agree": 3, "disagree": 0}, "on_each_pair's_order": {"agree": 0, "disagree": 0, "too_close_to_tell": 3}, "mean_difference": -0.0203, "mean_absolute_difference_as_percent_of_the_mean_size": 4.5, "mean_absolute_difference_in_changes_between_members_as_percent_of_their_mean_size": 83.6}, "LDA against r²SCAN+rVV10": {"on_each_member's_sign": {"agree": 3, "disagree": 0}, "on_each_pair's_order": {"agree": 0, "disagree": 0, "too_close_to_tell": 3}, "mean_difference": -0.118, "mean_absolute_difference_as_percent_of_the_mean_size": 23.2, "mean_absolute_difference_in_changes_between_members_as_percent_of_their_mean_size": 49.1}, "one-shot HSE06 against r²SCAN+rVV10": {"on_each_member's_sign": {"agree": 3, "disagree": 0}, "on_each_pair's_order": {"agree": 0, "disagree": 0, "too_close_to_tell": 3}, "mean_difference": -0.0473, "mean_absolute_difference_as_percent_of_the_mean_size": 9.3, "mean_absolute_difference_in_changes_between_members_as_percent_of_their_mean_size": 92.7}}}, {"quantity": "the change in the top's vacuum level over the bottom's, with the dopants in the top layer, in eV", "methods_and_checks": ["Single points, in VASP unless another code is named, on r²SCAN+rVV10 structures that the learned potential PET-MAD searched, at 0 K with static nuclei. One-shot HSE06 is HSE06's energy and levels on r²SCAN+rVV10's orbitals, without self-consistency. Each member is in the lowest form that was found to keep its phase and its dopants' depth, and their sites in those needn't be alike. It hasn't been checked against measurements. A search with twice the effort, from another seed, found a lower form, by over 0.05 eV a cell, in 3 of 35 of the dopants' depths that keep their phase. The largest gain was 1.05 eV a cell, or 70% of their mean solution energy. A doped film often has several nearly tied forms, and which is lowest can change the vacuum's step by 1 eV, or as much as its whole size."], "members": [{"member": "HfO2", "note": "Its record lists doubts. With the dopants in the second layer, the O vacancy has ended at or partly at the top face, so the values there include its own segregation.", "r²SCAN+rVV10": -1.67, "r²SCAN": -1.68, "PBEsol": -1.61, "LDA": -1.63}, {"member": "ZrO2", "note": "Its record lists doubts. With the dopants in the second layer, the O vacancy has ended at or partly at the top face, so the values there include its own segregation.", "r²SCAN+rVV10": -1.5, "r²SCAN": -1.51, "PBEsol": -1.45, "LDA": -1.46}, {"member": "Hf0.5Zr0.5O2", "note": "Its record lists doubts. With the dopants in the second layer, the O vacancy has ended at or partly at the top face, so the values there include its own segregation.", "r²SCAN+rVV10": -1.59, "r²SCAN": -1.59, "PBEsol": -1.53, "LDA": -1.54}], "agreement": {"margin": 0.05, "all methods": {"on_each_member's_sign": {"agree": 3, "disagree": 0}, "on_each_pair's_order": {"agree": 3, "disagree": 0}}, "r²SCAN against r²SCAN+rVV10": {"on_each_member's_sign": {"agree": 3, "disagree": 0}, "on_each_pair's_order": {"agree": 3, "disagree": 0}, "mean_difference": -0.00667, "mean_absolute_difference_as_percent_of_the_mean_size": 0.4, "mean_absolute_difference_in_changes_between_members_as_percent_of_their_mean_size": 5.9}, "PBEsol against r²SCAN+rVV10": {"on_each_member's_sign": {"agree": 3, "disagree": 0}, "on_each_pair's_order": {"agree": 3, "disagree": 0}, "mean_difference": 0.0567, "mean_absolute_difference_as_percent_of_the_mean_size": 3.6, "mean_absolute_difference_in_changes_between_members_as_percent_of_their_mean_size": 5.9}, "LDA against r²SCAN+rVV10": {"on_each_member's_sign": {"agree": 3, "disagree": 0}, "on_each_pair's_order": {"agree": 3, "disagree": 0}, "mean_difference": 0.0433, "mean_absolute_difference_as_percent_of_the_mean_size": 2.7, "mean_absolute_difference_in_changes_between_members_as_percent_of_their_mean_size": 5.9}}}]}